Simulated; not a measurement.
{"formula": "TeSe2", "space_group": "R-3m", "property": "quasiparticle band gap", "method": {"name": "G₀W₀ from HSE06, without phonons or spin–orbit coupling, but for the values that name the coupling", "program": "dft", "known_error": "In our tests on six crystals whose gaps in r²SCAN are too narrow to start from, G₀W₀ from HSE06 without spin–orbit coupling was 0.1 to 0.5 eV wider than the measured gap."}, "notes": ["For the gap with spin–orbit coupling, each band edge is moved as the coupling moves it in r²SCAN.", "The DFT code gives the quasiparticle levels, and our own scripts extrapolate them in plane waves and k-points and interpolate them onto a denser mesh of k-points.", "Coordinates of k are in the reciprocal axes of the conventional cell.", "The remaining notes are on the crystal's structure and ground state.", "The ground state's two gaps alone don't show whether spin–orbit coupling has inverted the bands."], "structure": {"cell": {"a": 3.937, "c": 18.792}, "sites": [["Te", "3a", 0, 0, 0], ["Se", "6c", 0, 0, 0.2448]], "relaxed_in": "r²SCAN+rVV10", "starting_structure": "a calculated one from the Alexandria database"}, "values": {"band_gap_eV": 0.43, "gap_type": "indirect, but nearly direct", "valence_top_at": "near k = (0.02, 0.05, 1.48)", "conduction_bottom_at": "zone-boundary point k = (0, 0, 1.5)", "least_direct_gap_eV": 0.46, "least_direct_gap_at": "zone-boundary point k = (0, 0, 1.5)", "numerical_error_eV": 0.07, "quasiparticle_weight_at_valence_top": 0.75, "quasiparticle_weight_at_conduction_bottom": 0.77, "gap_between_the_same_states_in_HSE06_eV": 0.41, "gap_between_the_same_states_with_bare_exchange_eV": 3.6, "band_gap_with_spin_orbit_eV": 0.33, "gap_type_with_spin_orbit": "direct", "least_direct_gap_with_spin_orbit_eV": 0.33}, "ground_state": {"method": "r²SCAN+rVV10", "program": "dft", "energy_above_hull_meV_per_atom": 19, "band_gap_eV": 0.22, "band_gap_with_spin_orbit_eV": 0.1, "magnetic_order": "none"}, "notes_on_the_results": {"notes": ["At their nearest, the two edges' k-points lie 0.12 Å⁻¹ apart.", "On 196 k-points, with the screening and the empty bands cut off at 100 eV, G₀W₀'s gap is an unconverged 0.44 eV. Extrapolating the mesh, from 64 and 196 points, changes that by −0.03 eV. Extrapolating the basis, by runs with harder PAW files and cutoffs of up to 400 eV on a coarser mesh, and by a remainder that is fitted to higher cutoffs in small cells, changes it by +0.02 eV. An edge lies between the mesh's points, where the correction is interpolated. The numerical error is about ±0.07 eV, mostly from the basis.", "With the coupling, r²SCAN's least direct gap is 0.12 eV. Its bands are taken not to be inverted, since the states on the gap's two sides don't exchange their weights on the elements.", "The remaining notes are on the crystal's structure and ground state.", "The crystal lies 19 meV per atom above another structure of this formula, one from the Materials Project in space group C2, whose strongest bonds, judged by their lengths, form chains."]}, "run_times": {"this_property": ["G₀W₀@HSE06 quasiparticle energies with their ground state, 2 runs (3 atoms, 215 bands, 100 eV screening cutoff): 7 s (4 k-points) and 23 s (64 k-points) on 4 vCPUs (AMD EPYC).", "G₀W₀@HSE06 quasiparticle energies with their ground state, 4 runs (3 atoms): from 7 s (4 k-points, 429 bands, 165 eV screening cutoff) to 21 s (196 k-points, 215 bands, 100 eV screening cutoff) on 16 vCPUs (AMD EPYC), summing to 54 s.", "r²SCAN+rVV10 single point with band energies, 2 runs (3 atoms, 256 k-points): 5 s (bands at 1 k-point) and 7 s (bands at 34 k-points) on 4 vCPUs (AMD EPYC).", "r²SCAN single point, 2 runs (3 atoms): 6 s (108 k-points) and 6 s (500 k-points) on 4 vCPUs (AMD EPYC).", "r²SCAN single point with band energies, 6 runs (3 atoms): from 5 s (256 k-points, bands at 15 k-points) to 9 s (256 k-points, bands at 156 k-points) on 4 vCPUs (AMD EPYC), summing to 37 s.", "r²SCAN+SOC single point with band energies, 2 runs (3 atoms, 196 k-points): 9 s (bands at 6 k-points) and 14 s (with a search for the band edges over many further k-points) on 4 vCPUs (AMD EPYC).", "Together these used 22 vCPU-minutes."]}}